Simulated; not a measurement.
{"formula": "Ca9B2C4Cl8", "space_group": "Cmcm", "property": "Bader charges", "method": {"name": "r²SCAN, with Bader's analysis of the density", "program": "our DFT code", "known_error": "In our tests on over 100 crystals, our DFT code's and VASP's mean charges of an element differed by 0.01 e in the median, and by about 0.3 e at most, in perchlorates, where our DFT code's match a calculation with all the electrons."}, "notes": ["A Bader charge is not an oxidation state: in a salt it's usually smaller, and in an alloy it also counts how the atoms share the space.", "Our own script averages the atoms' charges, and gives any maximum of the density on a bond between two like atoms of a non-metal or metalloid to those atoms.", "The remaining notes are on the crystal's structure and ground state.", "The gap in r²SCAN is typically 20 to 30% too narrow, by our tests."], "structure": {"cell": {"a": 11.607, "b": 13.424, "c": 12.1}, "sites": [["Ca", "4c", 0, 0.1204, 0.25], ["Ca", "8f", 0, 0.3418, 0.0919], ["Ca", "8g", 0.1859, 0.6209, 0.25], ["Ca", "16h", 0.1806, 0.1512, 0.5503], ["B", "8g", 0.1664, 0.252, 0.25], ["C", "16h", 0.1699, 0.2334, 0.1321], ["Cl", "4a", 0, 0, 0], ["Cl", "4c", 0, 0.4883, 0.25], ["Cl", "8e", 0.3403, 0, 0], ["Cl", "8f", 0, 0.2759, 0.6204], ["Cl", "8g", 0.1615, 0.9627, 0.25]], "relaxed_in": "r²SCAN", "starting_structure": "a measured one from the Crystallography Open Database"}, "values": {"mean_charges_e": {"Ca": 1.51, "B": 1.61, "C": -2.5, "Cl": -0.85}, "mean_basin_volumes_Å3": {"Ca": 13.5, "B": 5.8, "C": 24.8, "Cl": 29.9}}, "ground_state": {"method": "r²SCAN", "program": "our DFT code", "energy_above_hull_meV_per_atom": 0, "magnetic_order": "none"}, "run_times": {"this_property": ["Our DFT code, r²SCAN single point with Bader charges (46 atoms, 48 k-points): 35 s on 16 vCPUs (AMD EPYC)."]}}